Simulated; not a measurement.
{"series": "Core levels of the products of the adsorption of trimethylsilyl compounds, Me3SiX, on bare monoclinic HfO₂(-111)", "what_changes": "the group X", "about": "These values are gathered from the members' own records, and the series may have further members that aren't given here. A pair of members is compared in the methods that have both. The methods disagree on it if two put it in opposite orders, each by more than any stated margin, and it's otherwise too close to tell if one is within that margin. Signs are counted likewise. A percentage is null where the mean size is within the margin. Agreement between methods doesn't show that they're right.", "quantities": [{"quantity": "Si 2p3/2 binding energy from the clean face's vacuum level, in eV", "methods_and_checks": ["Plane-wave PAW DFT in VASP 6.6.1, as the difference of total energies with and without a core hole, corrected on a surface for the hole's periodic images. Each functional takes the same structure, which r²SCAN+rVV10 in our DFT code relaxed, mostly from a learned potential's proposal. Each element's binding energies are tied to one measured line, so the functionals' agreement on their size shows little, and it's their changes between members that test them. The runs have a frozen core, and on our test molecules r²SCAN's 2p shifts of Al, Si, P and S were on average 6 to 7% larger than all-electron PySCF's, by up to 0.6 eV, and some metals' were off by as large a share or more. A small shift whose initial- and final-state parts nearly cancel can be off by a larger one. A member with unlike atoms of an element gives the sort that its note names. Unless the quantity names an element, that atom can be of another element from one member to the next, as the one that binds comes first. Outside metals each face has its own zero, its vacuum level, so a change of binding energy between faces includes that of their potentials, and spectra wouldn't show it as it stands. Members can differ in their site and coverage, and their own records have the known errors."], "members": [{"member": "SiMe3F", "note": "2p3/2 of Si in C3H9Si, bonded to 3 C, and to O of the surface; its sort is unchecked against measurements", "r²SCAN": 106.09, "HSE06": 106.12, "PBEsol": 106.04}, {"member": "SiMe3(OH)", "note": "2p3/2 of Si in C3H9OSi, bonded to O and 3 C; its sort is unchecked against measurements", "r²SCAN": 105.43, "HSE06": 105.44, "PBEsol": 105.4}, {"member": "SiMe3(NHSiMe3)", "note": "2p3/2 of Si in C3H9Si, bonded to 3 C, and to O of the surface; its sort is unchecked against measurements", "r²SCAN": 106.16, "HSE06": 106.19, "PBEsol": 106.1}], "agreement": {"margin": 0.1, "all methods": {"on_each_member's_sign": {"agree": 3, "disagree": 0}, "on_each_pair's_order": {"agree": 2, "disagree": 0, "too_close_to_tell": 1}}, "HSE06 against r²SCAN": {"on_each_member's_sign": {"agree": 3, "disagree": 0}, "on_each_pair's_order": {"agree": 2, "disagree": 0, "too_close_to_tell": 1}, "mean_difference": 0.0233, "mean_absolute_difference_as_percent_of_the_mean_size": 0.0, "mean_absolute_difference_in_changes_between_members_as_percent_of_their_mean_size": 2.7}, "PBEsol against r²SCAN": {"on_each_member's_sign": {"agree": 3, "disagree": 0}, "on_each_pair's_order": {"agree": 2, "disagree": 0, "too_close_to_tell": 1}, "mean_difference": -0.0467, "mean_absolute_difference_as_percent_of_the_mean_size": 0.0, "mean_absolute_difference_in_changes_between_members_as_percent_of_their_mean_size": 4.1}}}, {"quantity": "shift of the named atom's line from the free molecule's, in eV", "methods_and_checks": ["Plane-wave PAW DFT in VASP 6.6.1, as the difference of total energies with and without a core hole, corrected on a surface for the hole's periodic images. Each functional takes the same structure, which r²SCAN+rVV10 in our DFT code relaxed, mostly from a learned potential's proposal. Each element's binding energies are tied to one measured line, so the functionals' agreement on their size shows little, and it's their changes between members that test them. The runs have a frozen core, and on our test molecules r²SCAN's 2p shifts of Al, Si, P and S were on average 6 to 7% larger than all-electron PySCF's, by up to 0.6 eV, and some metals' were off by as large a share or more. A small shift whose initial- and final-state parts nearly cancel can be off by a larger one. A member with unlike atoms of an element gives the sort that its note names. Unless the quantity names an element, that atom can be of another element from one member to the next, as the one that binds comes first. Outside metals each face has its own zero, its vacuum level, so a change of binding energy between faces includes that of their potentials, and spectra wouldn't show it as it stands. Members can differ in their site and coverage, and their own records have the known errors."], "members": [{"member": "SiMe3F", "note": "2p3/2 of Si in C3H9Si, bonded to 3 C, and to O of the surface; counted from free SiMe3F's Si bonded to F and 3 C; its sort is unchecked against measurements", "r²SCAN": -0.96, "HSE06": -0.96, "PBEsol": -0.98}, {"member": "SiMe3(OH)", "note": "2p3/2 of Si in C3H9OSi, bonded to O and 3 C; counted from free SiMe3(OH)'s Si bonded to O and 3 C; its sort is unchecked against measurements", "r²SCAN": -1.05, "HSE06": -1.06, "PBEsol": -1.05}, {"member": "SiMe3(NHSiMe3)", "note": "2p3/2 of Si in C3H9Si, bonded to 3 C, and to O of the surface; counted from free SiMe3(NHSiMe3)'s Si bonded to N and 3 C; its sort is unchecked against measurements", "r²SCAN": 0.26, "HSE06": 0.28, "PBEsol": 0.22}], "agreement": {"margin": 0.1, "all methods": {"on_each_member's_sign": {"agree": 3, "disagree": 0}, "on_each_pair's_order": {"agree": 2, "disagree": 0, "too_close_to_tell": 1}}, "HSE06 against r²SCAN": {"on_each_member's_sign": {"agree": 3, "disagree": 0}, "on_each_pair's_order": {"agree": 2, "disagree": 0, "too_close_to_tell": 1}, "mean_difference": 0.00333, "mean_absolute_difference_as_percent_of_the_mean_size": 1.3, "mean_absolute_difference_in_changes_between_members_as_percent_of_their_mean_size": 2.3}, "PBEsol against r²SCAN": {"on_each_member's_sign": {"agree": 3, "disagree": 0}, "on_each_pair's_order": {"agree": 2, "disagree": 0, "too_close_to_tell": 1}, "mean_difference": -0.02, "mean_absolute_difference_as_percent_of_the_mean_size": 2.6, "mean_absolute_difference_in_changes_between_members_as_percent_of_their_mean_size": 3.1}}}, {"quantity": "C 1s binding energy from the clean face's vacuum level, in eV", "methods_and_checks": ["Plane-wave PAW DFT in VASP 6.6.1, as the difference of total energies with and without a core hole, corrected on a surface for the hole's periodic images. Each functional takes the same structure, which r²SCAN+rVV10 in our DFT code relaxed, mostly from a learned potential's proposal. Each element's binding energies are tied to one measured line, so the functionals' agreement on their size shows little, and it's their changes between members that test them. The runs have a frozen core, and on our test molecules r²SCAN's 2p shifts of Al, Si, P and S were on average 6 to 7% larger than all-electron PySCF's, by up to 0.6 eV, and some metals' were off by as large a share or more. A small shift whose initial- and final-state parts nearly cancel can be off by a larger one. A member with unlike atoms of an element gives the sort that its note names. Unless the quantity names an element, that atom can be of another element from one member to the next, as the one that binds comes first. Outside metals each face has its own zero, its vacuum level, so a change of binding energy between faces includes that of their potentials, and spectra wouldn't show it as it stands. Members can differ in their site and coverage, and their own records have the known errors."], "members": [{"member": "SiMe3F", "note": "1s of C in C3H9Si, bonded to 3 H and Si; its sort is unchecked against measurements", "r²SCAN": 289.28, "HSE06": 289.32, "PBEsol": 289.29}, {"member": "SiMe3(OH)", "note": "1s of C in C3H9OSi, bonded to 3 H and Si; the mean of 2 at 288.92 and 1 at 289.02 in r²SCAN; its sort is unchecked against measurements", "r²SCAN": 288.95, "HSE06": 288.97, "PBEsol": 289.0}, {"member": "SiMe3(NHSiMe3)", "note": "1s of C in C3H10NSi, bonded to 3 H and Si; its sort is unchecked against measurements", "r²SCAN": 289.14, "HSE06": 289.16, "PBEsol": 289.2}], "agreement": {"margin": 0.1, "all methods": {"on_each_member's_sign": {"agree": 3, "disagree": 0}, "on_each_pair's_order": {"agree": 2, "disagree": 0, "too_close_to_tell": 1}}, "HSE06 against r²SCAN": {"on_each_member's_sign": {"agree": 3, "disagree": 0}, "on_each_pair's_order": {"agree": 3, "disagree": 0}, "mean_difference": 0.0267, "mean_absolute_difference_as_percent_of_the_mean_size": 0.0, "mean_absolute_difference_in_changes_between_members_as_percent_of_their_mean_size": 6.1}, "PBEsol against r²SCAN": {"on_each_member's_sign": {"agree": 3, "disagree": 0}, "on_each_pair's_order": {"agree": 2, "disagree": 0, "too_close_to_tell": 1}, "mean_difference": 0.04, "mean_absolute_difference_as_percent_of_the_mean_size": 0.0, "mean_absolute_difference_in_changes_between_members_as_percent_of_their_mean_size": 15.2}}}, {"quantity": "shift from the substrate's own line, of a surface atom that the species has changed, in eV", "methods_and_checks": ["Plane-wave PAW DFT in VASP 6.6.1, as the difference of total energies with and without a core hole, corrected on a surface for the hole's periodic images. Each functional takes the same structure, which r²SCAN+rVV10 in our DFT code relaxed, mostly from a learned potential's proposal. Each element's binding energies are tied to one measured line, so the functionals' agreement on their size shows little, and it's their changes between members that test them. The runs have a frozen core, and on our test molecules r²SCAN's 2p shifts of Al, Si, P and S were on average 6 to 7% larger than all-electron PySCF's, by up to 0.6 eV, and some metals' were off by as large a share or more. A small shift whose initial- and final-state parts nearly cancel can be off by a larger one. A member with unlike atoms of an element gives the sort that its note names. Unless the quantity names an element, that atom can be of another element from one member to the next, as the one that binds comes first. Outside metals each face has its own zero, its vacuum level, so a change of binding energy between faces includes that of their potentials, and spectra wouldn't show it as it stands. Members can differ in their site and coverage, and their own records have the known errors."], "members": [{"member": "SiMe3F", "note": "4f7/2 of surface Hf bonded to 6 O, and to F of the species; its sort is unchecked against measurements", "r²SCAN": 0.09, "HSE06": 0.1, "PBEsol": 0.08}, {"member": "SiMe3(OH)", "note": "4f7/2 of surface Hf bonded to 6 O, and to O of the species; its sort is unchecked against measurements", "r²SCAN": -0.26, "HSE06": -0.26, "PBEsol": -0.26}, {"member": "SiMe3(NHSiMe3)", "note": "4f7/2 of surface Hf bonded to 6 O, and to N of the species; its sort is unchecked against measurements", "r²SCAN": -0.32, "HSE06": -0.33, "PBEsol": -0.31}], "agreement": {"margin": 0.1, "all methods": {"on_each_member's_sign": {"agree": 2, "disagree": 0, "too_close_to_tell": 1}, "on_each_pair's_order": {"agree": 2, "disagree": 0, "too_close_to_tell": 1}}, "HSE06 against r²SCAN": {"on_each_member's_sign": {"agree": 2, "disagree": 0, "too_close_to_tell": 1}, "on_each_pair's_order": {"agree": 2, "disagree": 0, "too_close_to_tell": 1}, "mean_difference": 0.0, "mean_absolute_difference_as_percent_of_the_mean_size": 3.0, "mean_absolute_difference_in_changes_between_members_as_percent_of_their_mean_size": 4.9}, "PBEsol against r²SCAN": {"on_each_member's_sign": {"agree": 2, "disagree": 0, "too_close_to_tell": 1}, "on_each_pair's_order": {"agree": 2, "disagree": 0, "too_close_to_tell": 1}, "mean_difference": 0.0, "mean_absolute_difference_as_percent_of_the_mean_size": 3.0, "mean_absolute_difference_in_changes_between_members_as_percent_of_their_mean_size": 4.9}}}]}